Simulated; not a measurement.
{"series": "BH2OH* → BH2* + OH*, on the clean faces of conductors", "what_changes": "the face", "about": "These values are gathered from the members' own records, and the series may have further members that aren't given here. A pair of members is compared in the methods that have both. The methods disagree on it if two put it in opposite orders, each by more than any stated margin, and it's otherwise too close to tell if one is within that margin. Signs are counted likewise. A percentage is null where the mean size is within the margin. Agreement between methods doesn't show that they're right.", "quantities": [{"quantity": "the reaction's energy, in eV", "methods_and_checks": ["Plane-wave PAW DFT. rev-vdW-DF2 made the structures and vibrations, from starts that learned potentials proposed, and r²SCAN+rVV10, optB88-vdW and RPBE are single points on those structures. optB88-vdW is close kin to rev-vdW-DF2, so their agreement shows little, and RPBE has no dispersion, so it binds large fragments too weakly. A star marks what is adsorbed. Each fragment is alone in its cell on a clean face, where a film that grows is crowded and rough. Energies are electronic, with no zero-point energy unless they say so. Against 9 binding energies of H, O and small molecules on Ru, Rh and Ir, derived from measurements, the mean absolute error was 0.33 eV (29% of the mean size) in rev-vdW-DF2, 0.49 (43%) in r²SCAN+rVV10, 0.33 (29%) in optB88-vdW and 0.29 (25%) in RPBE. In rev-vdW-DF2, all of them were too strong. RPBE's error is mostly that of NH₃ and two alkanes, which it binds too weakly or not at all. In rev-vdW-DF2, 7 differences between them of over 0.2 eV (0.61 on average) were 25% off, and 100% had the right sign. So rev-vdW-DF2 missed our pass mark (0.2 eV and 25%, with differences under 50% off and 85% right in sign). Trends between faces are barely tested. No measured case had a halogen, a precursor or a large ligand, or was on Mo or a compound."], "members": [{"member": "Mo(110)", "rev-vdW-DF2": -0.26, "r²SCAN+rVV10": -0.38, "optB88-vdW": -0.27, "RPBE": -0.16}, {"member": "Mo(111)", "rev-vdW-DF2": -0.44, "r²SCAN+rVV10": -0.54, "optB88-vdW": -0.45, "RPBE": -0.52}, {"member": "Mo(321)", "rev-vdW-DF2": -1.02, "r²SCAN+rVV10": -1.18, "optB88-vdW": -0.99, "RPBE": -1.18}, {"member": "Ru(0001)", "rev-vdW-DF2": 0.73, "r²SCAN+rVV10": 0.72, "optB88-vdW": 0.73, "RPBE": 0.89}, {"member": "W(110)", "rev-vdW-DF2": -0.18, "r²SCAN+rVV10": -0.33, "optB88-vdW": -0.17, "RPBE": -0.08}], "agreement": {"margin": 0.05, "all methods but RPBE": {"on_each_member's_sign": {"agree": 5, "disagree": 0}, "on_each_pair's_order": {"agree": 9, "disagree": 0, "too_close_to_tell": 1}}, "all methods": {"on_each_member's_sign": {"agree": 5, "disagree": 0}, "on_each_pair's_order": {"agree": 9, "disagree": 0, "too_close_to_tell": 1}}, "r²SCAN+rVV10 against rev-vdW-DF2": {"on_each_member's_sign": {"agree": 5, "disagree": 0}, "on_each_pair's_order": {"agree": 9, "disagree": 0, "too_close_to_tell": 1}, "mean_difference": -0.108, "mean_absolute_difference_as_percent_of_the_mean_size": 20.5, "mean_absolute_difference_in_changes_between_members_as_percent_of_their_mean_size": 9.3}, "optB88-vdW against rev-vdW-DF2": {"on_each_member's_sign": {"agree": 5, "disagree": 0}, "on_each_pair's_order": {"agree": 10, "disagree": 0}, "mean_difference": 0.004, "mean_absolute_difference_as_percent_of_the_mean_size": 2.3, "mean_absolute_difference_in_changes_between_members_as_percent_of_their_mean_size": 2.7}, "RPBE against rev-vdW-DF2": {"on_each_member's_sign": {"agree": 5, "disagree": 0}, "on_each_pair's_order": {"agree": 10, "disagree": 0}, "mean_difference": 0.024, "mean_absolute_difference_as_percent_of_the_mean_size": 22.8, "mean_absolute_difference_in_changes_between_members_as_percent_of_their_mean_size": 21.8}}}, {"quantity": "the barrier, as the rise from the reactants to the highest of them, the top and the products, in eV", "methods_and_checks": ["Plane-wave PAW DFT. rev-vdW-DF2 made the structures and vibrations, from starts that learned potentials proposed, and r²SCAN+rVV10, optB88-vdW and RPBE are single points on those structures. optB88-vdW is close kin to rev-vdW-DF2, so their agreement shows little, and RPBE has no dispersion, so it binds large fragments too weakly. A star marks what is adsorbed. Each fragment is alone in its cell on a clean face, where a film that grows is crowded and rough. Energies are electronic, with no zero-point energy unless they say so. Against 15 barriers of small molecules on Ru, Rh, Ir and NiAl, derived from measurements (three are those of functionals that match molecular beams, one of them RPBE), the mean absolute error was 0.41 eV (46% of the mean size) in rev-vdW-DF2, 0.50 (55%) in r²SCAN+rVV10, 0.35 (39%) in optB88-vdW and 0.16 (18%) in RPBE. On average rev-vdW-DF2 put the 7 from the gas 0.56 eV (77%) too low, the 5 splittings on the surface 0.29 eV (31%) too low and the 3 recombinations 0.28 eV (22%) too high. In rev-vdW-DF2, 29 differences between them of over 0.2 eV (0.87 on average) were 58% off, and 86% had the right sign. So rev-vdW-DF2 missed our pass mark (0.2 eV and 25%, with differences under 50% off and 85% right in sign). RPBE met it. Trends between faces are barely tested. No measured case had a halogen, a precursor or a large ligand, or was on Mo or a silicide."], "members": [{"member": "Mo(110)", "rev-vdW-DF2": 0.72, "r²SCAN+rVV10": 0.73, "optB88-vdW": 0.67, "RPBE": 0.77}, {"member": "Mo(111)", "rev-vdW-DF2": 0.34, "r²SCAN+rVV10": 0.36, "optB88-vdW": 0.34, "RPBE": 0.27}, {"member": "Mo(321)", "rev-vdW-DF2": 0.3, "r²SCAN+rVV10": 0.31, "optB88-vdW": 0.3, "RPBE": 0.29}, {"member": "Ru(0001)", "rev-vdW-DF2": 1.35, "r²SCAN+rVV10": 1.46, "optB88-vdW": 1.3, "RPBE": 1.4}, {"member": "W(110)", "rev-vdW-DF2": 0.67, "r²SCAN+rVV10": 0.7, "optB88-vdW": 0.63, "RPBE": 0.72}], "agreement": {"margin": 0.05, "all methods but RPBE": {"on_each_member's_sign": {"agree": 5, "disagree": 0}, "on_each_pair's_order": {"agree": 8, "disagree": 0, "too_close_to_tell": 2}}, "all methods": {"on_each_member's_sign": {"agree": 5, "disagree": 0}, "on_each_pair's_order": {"agree": 8, "disagree": 0, "too_close_to_tell": 2}}, "r²SCAN+rVV10 against rev-vdW-DF2": {"on_each_member's_sign": {"agree": 5, "disagree": 0}, "on_each_pair's_order": {"agree": 8, "disagree": 0, "too_close_to_tell": 2}, "mean_difference": 0.036, "mean_absolute_difference_as_percent_of_the_mean_size": 5.3, "mean_absolute_difference_in_changes_between_members_as_percent_of_their_mean_size": 8.9}, "optB88-vdW against rev-vdW-DF2": {"on_each_member's_sign": {"agree": 5, "disagree": 0}, "on_each_pair's_order": {"agree": 8, "disagree": 0, "too_close_to_tell": 2}, "mean_difference": -0.028, "mean_absolute_difference_as_percent_of_the_mean_size": 4.1, "mean_absolute_difference_in_changes_between_members_as_percent_of_their_mean_size": 6.0}, "RPBE against rev-vdW-DF2": {"on_each_member's_sign": {"agree": 5, "disagree": 0}, "on_each_pair's_order": {"agree": 8, "disagree": 0, "too_close_to_tell": 2}, "mean_difference": 0.014, "mean_absolute_difference_as_percent_of_the_mean_size": 6.8, "mean_absolute_difference_in_changes_between_members_as_percent_of_their_mean_size": 12.1}}}]}